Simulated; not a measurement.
{"molecule": "Ir(hfac)(CO)2", "what": "How dicarbonyl(hexafluoroacetylacetonato)iridium ionises, takes up an electron and breaks into ions, in the gas", "formula": "C7HF6IrO4", "ligands": {"hfac": "hexafluoroacetylacetonato", "CO": "carbonyl"}, "about": "Each species is calculated as one molecule in vacuum, in its lowest form found. Molecules are chosen to fill series, and some have never been made.", "series": ["The ions of Ir(CO)2X, in the gas", "The ions of Ir(hfac)(CO)ₙ, in the gas", "Ions by the loss of X from Ir(CO)2X, in the gas", "Ions by the loss of hfac from Ir(hfac)(CO)ₙ, in the gas", "Ions by the loss of CO from Ir(CO)2X, in the gas"], "method": {"program": "PySCF 2.15.1, with density fitting. Our own code converges most of its orbitals, by direct minimisation, moves the atoms, and does some of its sums in a faster order.", "structures": "Relaxed in ωB97X-D3(BJ) and def2-TZVP (def2-SVP on C and H past 12 atoms), with core potentials beyond Kr, and with diffuse s and p functions for an anion. Differences of its forces gave the harmonic vibrations. Hirshfeld's charges and spins rest on spherical, spin-restricted Hartree–Fock atoms in their ground configurations, with fractional fillings.", "search": "A neutral's shapes, conformers and spins were searched with the learned potential OrbMol-v2, and then with DFT. Each ion was relaxed in its likely spins, first in def2-SVP, from the neutral's structure, from forms that the potential proposed and, with up to 8 atoms, from stretched and bent ones. It's the lowest form that any start reached, even if its bonds changed. Other isomers weren't searched for, and may lie lower.", "energies": "Differences of single points on those structures, with all electrons and scalar relativity (X2C), in x2c-TZVPPall with diffuse s, p and d functions (on H, x2c-TZVPall with a diffuse s). Each electronic state is the lowest found in ωB97X-D3(BJ), and the other methods start from it. Open shells are unrestricted, and so is a singlet where that was found to lower it. The main method is ωB97M-V, whose VV10 term is added after convergence, and B2GP-PLYP is a double hybrid. Each species has the spin that is lowest in ωB97M-V, unless all three other functionals put another lower. PBE0, and r²SCAN more so, tend to spread a hole or an extra electron too widely, which makes such ions too stable. An anion counts only if it holds its electron, in ωB97M-V and at its own structure, since the energy of one that doesn't depends on the basis.", "shared_terms": "Every method's value includes the same spin–orbit shift, from two-component X2C with Boettger's screening, in a split-valence basis, with 30% exact and 70% non-collinear Slater exchange, whose spin part is scaled where a transition metal's spin would otherwise change. In tests that scaling itself lowered a state by up to 0.14 eV (2% of an ionisation energy), and which states had it isn't recorded. The shift can also miss much of a degenerate level's lowering, which matters most in small radicals of heavy metals. Adiabatic values and thresholds are for 0 K, with the same unscaled zero-point energies. Vertical ones have none. An affinity is positive where the anion lies below the neutral.", "neutrals_whose_search_was_refined_in_PBE0-D3(BJ)_in_dft": ["Ir(hfac)(CO)2", "Ir(CO)2", "hfac", "Ir(hfac)(CO)", "CO"]}, "checks_against_measurements": ["On 24 measured vertical ionisation energies of transition metals' compounds (d⁰ and d¹⁰ halides and oxides, metallocenes and two carbonyls), ωB97M-V is off by a mean of 0.22 eV (2.3%), which passes the limit of 5% that was set beforehand, as do its trends. It had no case like this one, so this counts as unchecked.", "On 23 measured adiabatic ionisation energies of transition metals' compounds (small oxides, carbonyls, Cp compounds and three monofluorides), ωB97M-V is off by a mean of 0.22 eV (2.9%), which passes the limit of 5% that was set beforehand, as do its trends. It had no case like this one, so this counts as unchecked.", "On 36 measured adiabatic electron affinities of transition metals' compounds (mostly oxides and carbonyls, with only two halides), ωB97M-V is off by a mean of 0.20 eV (9.8%), which passes the limit of 12% that was set beforehand, as do its trends. It had no case like this one, so this counts as unchecked.", "On 14 measured vertical detachment energies (two thirds of them of metal halides' closed-shell anions), ωB97M-V is off by a mean of 0.13 eV (2.7%), but that is too few to judge. It gave no value for 1 more. Its mean signed error is -2.0%, and its largest is 0.22 eV. Its differences between related molecules are 17% off, and 5 of the 5 that are clearly not zero have the right sign. The other methods' mean errors are PBE0-D3(BJ) 11.1% on 14, r²SCAN-D4 15.0% on 14, B2GP-PLYP-D3(BJ) 5.4% on 14, CCSD(T) 1.2% on 14.", "On 16 measured thresholds of dissociative ionisation (of halomethanes, three hydrides and three carbonyls), ωB97M-V is off by a mean of 0.25 eV (2.1%), which passes the limit of 3% that was set beforehand, as do its trends. It had no case like this one, so this counts as unchecked.", "Vertical affinities and the other thresholds have no check of their own."], "check_of_the_search": "120 of these molecules, of up to 25 atoms, were drawn at random and calculated again from other starts, with twice the search. Of 63 main-group ones, 59 kept their ionisation energies and adiabatic affinity within 0.05 eV (about 0.5% of an ionisation energy), and in 1 a value changed by over 0.2 eV or only one search found the ion. Of 57 with a transition metal, 54 kept their ionisation energies and adiabatic affinity within 0.05 eV (about 0.5% of an ionisation energy), and in none a value changed by over 0.2 eV or only one search found the ion.", "check_in_a_second_code": "Psi4 1.11 repeated ωB97M-V's single points for 56 small molecules drawn at random, from its own first guess and with no search for the electronic state. Of 99 adiabatic ionisation energies and affinities, 88 agree within 0.02 eV (about 0.2% of an ionisation energy, or 1% of an affinity), and 9 differ by over 0.1 eV. In 8 of those Psi4's total energies are the higher, as they would be if it stopped in a higher state. The median difference is 0.3 meV. ", "doubts": ["Some of these results are doubtful; see the notes after them."], "ionisation": {"vertical_ionisation_energy": {"eV": {"ωB97M-V": 8.92, "PBE0-D3(BJ)": 8.98, "r²SCAN-D4": 9.02, "B2GP-PLYP-D3(BJ)": 9.25}, "agreement": "They agree on its sign, and span 0.33 eV (4% of ωB97M-V's).", "of_which_eV": {"spin–orbit": -0.16}}, "adiabatic_ionisation_energy": {"eV": {"ωB97M-V": 8.65, "PBE0-D3(BJ)": 8.8, "r²SCAN-D4": 8.9, "B2GP-PLYP-D3(BJ)": 9.08}, "agreement": "They agree on its sign, and span 0.43 eV (5% of ωB97M-V's).", "of_which_eV": {"zero-point": 0.0, "spin–orbit": -0.17}}, "the_ion's_relaxation_from_the_neutral's_structure_in_ωB97M-V_eV": -0.25, "the_orbital_that_is_emptied_in_ωB97M-V": {"percent_on": {"Ir 5d": 78, "Ir 6s": 19}, "rms_radius_Å": 1.2, "without_that_electron_it_is_a": "doublet"}}, "attachment": {"vertical_electron_affinity": {"eV": {"ωB97M-V": 1.59, "PBE0-D3(BJ)": 1.74, "r²SCAN-D4": 1.74, "B2GP-PLYP-D3(BJ)": 1.58}, "agreement": "They agree on its sign, and span 0.16 eV (10% of ωB97M-V's).", "of_which_eV": {"spin–orbit": 0.01}}, "adiabatic_electron_affinity": {"eV": {"ωB97M-V": 2.04, "PBE0-D3(BJ)": 2.16, "r²SCAN-D4": 2.26, "B2GP-PLYP-D3(BJ)": 2.05}, "agreement": "They agree on its sign, and span 0.22 eV (11% of ωB97M-V's).", "of_which_eV": {"zero-point": 0.09, "spin–orbit": 0.01}}, "anion's_vertical_detachment_energy": {"eV": {"ωB97M-V": 2.38, "PBE0-D3(BJ)": 2.48, "r²SCAN-D4": 2.44, "B2GP-PLYP-D3(BJ)": 2.3}, "agreement": "They agree on its sign, and span 0.18 eV (8% of ωB97M-V's).", "of_which_eV": {"spin–orbit": 0.01}}, "the_ion's_relaxation_from_the_neutral's_structure_in_ωB97M-V_eV": -0.36, "the_extra_electron's_orbital_in_the_relaxed_anion_in_ωB97M-V": {"percent_on": {"C 2p": 60, "O 2p": 29, "F 2p": 4}, "rms_radius_Å": 2.0, "without_that_electron_it_is_a": "singlet"}}, "breaking": {"a_threshold_is": "The least energy that an electron has to bring, for two parts at rest in their lowest forms. An ion can appear later than that, since no barrier or rate of breaking is calculated, and attachment happens only at the molecule's resonances, which aren't calculated either. A negative threshold means that the step gives out energy. To break a bond into neutrals or an ion pair, an electron usually has to excite the molecule first, which can take several eV more than the energy given. Only the breaks that are listed were calculated, and another, such as one within a ligand or the loss of H2 or HX, may need less.", "breaks": [{"parts": [{"species": "Ir(CO)2", "name": "dicarbonyliridium", "spins": {"Ir(CO)2": "doublet", "Ir(CO)2⁺": "singlet", "Ir(CO)2⁻": "singlet"}, "in_ωB97M-V_eV": {"adiabatic ionisation energy": 8.48, "adiabatic electron affinity": 1.62}}, {"species": "hfac", "name": "the neutral radical of the hexafluoroacetylacetonato ligand", "spins": {"hfac": "doublet", "hfac⁺": "singlet", "hfac⁻": "singlet"}, "in_ωB97M-V_eV": {"adiabatic ionisation energy, to hfac⁺ (rearranged)": 9.98, "adiabatic electron affinity": 4.0}, "notes": ["hfac⁺ has 1 new C–O contact at a bonding distance (1.57 Å).", "In the search's def2-SVP, the lowest form with the neutral's bonds is a triplet 0.9 eV higher, which may not be a minimum.", "In ωB97M-V the form found of hfac⁺ lies 0.07 eV above CF3C(O)CHCO and CF3⁺, so it's at best metastable, and a loose complex of those would be lower."]}], "thresholds": [{"bond dissociation energy at 0 K": "Ir(hfac)(CO)2 → Ir(CO)2 + hfac", "eV": {"ωB97M-V": 4.54, "PBE0-D3(BJ)": 4.69, "r²SCAN-D4": 4.86, "B2GP-PLYP-D3(BJ)": 4.99}, "agreement": "They agree on its sign, and span 0.45 eV (10% of ωB97M-V's).", "of_which_eV": {"zero-point": -0.17, "spin–orbit": -0.28}}, {"dissociative ionisation": "e⁻ + Ir(hfac)(CO)2 → Ir(CO)2⁺ + hfac + 2 e⁻", "eV": {"ωB97M-V": 13.02, "PBE0-D3(BJ)": 13.15, "r²SCAN-D4": 13.37, "B2GP-PLYP-D3(BJ)": 13.51}, "agreement": "They agree on its sign, and span 0.49 eV (4% of ωB97M-V's).", "of_which_eV": {"zero-point": -0.14, "spin–orbit": 0.0}, "dissociation_energy_of_Ir(hfac)(CO)2⁺_into_these_in_ωB97M-V_eV": 4.37}, {"dissociative ionisation": "e⁻ + Ir(hfac)(CO)2 → Ir(CO)2 + hfac⁺ (rearranged) + 2 e⁻", "eV": {"ωB97M-V": 14.52, "PBE0-D3(BJ)": 14.74, "r²SCAN-D4": 14.93, "B2GP-PLYP-D3(BJ)": 14.95}, "agreement": "They agree on its sign, and span 0.43 eV (3% of ωB97M-V's).", "of_which_eV": {"zero-point": -0.14, "spin–orbit": -0.28}, "dissociation_energy_of_Ir(hfac)(CO)2⁺_into_these_in_ωB97M-V_eV": 5.87}, {"dissociative attachment": "e⁻ + Ir(hfac)(CO)2 → Ir(CO)2⁻ + hfac", "eV": {"ωB97M-V": 2.91, "PBE0-D3(BJ)": 2.65, "r²SCAN-D4": 2.6, "B2GP-PLYP-D3(BJ)": 2.62}, "agreement": "They agree on its sign, and span 0.31 eV (11% of ωB97M-V's).", "of_which_eV": {"zero-point": -0.18, "spin–orbit": 0.01}, "dissociation_energy_of_Ir(hfac)(CO)2⁻_into_these_in_ωB97M-V_eV": 4.95}, {"dissociative attachment": "e⁻ + Ir(hfac)(CO)2 → Ir(CO)2 + hfac⁻", "eV": {"ωB97M-V": 0.53, "PBE0-D3(BJ)": 0.71, "r²SCAN-D4": 0.84, "B2GP-PLYP-D3(BJ)": 0.82}, "agreement": "They agree on its sign, and span 0.31 eV (58% of ωB97M-V's).", "of_which_eV": {"zero-point": -0.16, "spin–orbit": -0.28}, "dissociation_energy_of_Ir(hfac)(CO)2⁻_into_these_in_ωB97M-V_eV": 2.57}, {"ion pair": "e⁻ + Ir(hfac)(CO)2 → Ir(CO)2⁺ + hfac⁻ + e⁻", "eV": {"ωB97M-V": 9.02, "PBE0-D3(BJ)": 9.16, "r²SCAN-D4": 9.35, "B2GP-PLYP-D3(BJ)": 9.34}, "agreement": "They agree on its sign, and span 0.33 eV (4% of ωB97M-V's).", "of_which_eV": {"zero-point": -0.13, "spin–orbit": 0.0}}]}, {"parts": [{"species": "Ir(hfac)(CO)", "name": "carbonyl(hexafluoroacetylacetonato)iridium", "spins": {"Ir(hfac)(CO)": "singlet", "Ir(hfac)(CO)⁺": "doublet", "Ir(hfac)(CO)⁻": "doublet"}, "in_ωB97M-V_eV": {"adiabatic ionisation energy": 8.21, "adiabatic electron affinity": 2.44}}, {"species": "CO", "name": "carbon monoxide", "spins": {"CO": "singlet", "CO⁺": "doublet"}, "in_ωB97M-V_eV": {"adiabatic ionisation energy": 14.21}, "notes": ["No form of CO⁻ was found that holds its electron and lies less than 1 eV above CO, in ωB97X-D3(BJ) and without zero-point energy."]}], "thresholds": [{"bond dissociation energy at 0 K": "Ir(hfac)(CO)2 → Ir(hfac)(CO) + CO", "eV": {"ωB97M-V": 2.83, "PBE0-D3(BJ)": 3.13, "r²SCAN-D4": 3.22, "B2GP-PLYP-D3(BJ)": 3.18}, "agreement": "They agree on its sign, and span 0.39 eV (14% of ωB97M-V's).", "of_which_eV": {"zero-point": -0.11, "spin–orbit": -0.09}}, {"dissociative ionisation": "e⁻ + Ir(hfac)(CO)2 → Ir(hfac)(CO)⁺ + CO + 2 e⁻", "eV": {"ωB97M-V": 11.04, "PBE0-D3(BJ)": 11.44, "r²SCAN-D4": 11.63, "B2GP-PLYP-D3(BJ)": 11.73}, "agreement": "They agree on its sign, and span 0.69 eV (6% of ωB97M-V's).", "of_which_eV": {"zero-point": -0.11, "spin–orbit": -0.28}, "dissociation_energy_of_Ir(hfac)(CO)2⁺_into_these_in_ωB97M-V_eV": 2.39}, {"dissociative ionisation": "e⁻ + Ir(hfac)(CO)2 → Ir(hfac)(CO) + CO⁺ + 2 e⁻", "eV": {"ωB97M-V": 17.05, "PBE0-D3(BJ)": 17.1, "r²SCAN-D4": 17.06, "B2GP-PLYP-D3(BJ)": 17.21}, "agreement": "They agree on its sign, and span 0.16 eV (1% of ωB97M-V's).", "of_which_eV": {"zero-point": -0.1, "spin–orbit": -0.09}, "dissociation_energy_of_Ir(hfac)(CO)2⁺_into_these_in_ωB97M-V_eV": 8.4}, {"dissociative attachment": "e⁻ + Ir(hfac)(CO)2 → Ir(hfac)(CO)⁻ + CO", "eV": {"ωB97M-V": 0.4, "PBE0-D3(BJ)": 0.68, "r²SCAN-D4": 0.67, "B2GP-PLYP-D3(BJ)": 0.55}, "agreement": "They agree on its sign, and span 0.28 eV (70% of ωB97M-V's).", "of_which_eV": {"zero-point": -0.18, "spin–orbit": -0.1}, "dissociation_energy_of_Ir(hfac)(CO)2⁻_into_these_in_ωB97M-V_eV": 2.44}, {"ion pair": "e⁻ + Ir(hfac)(CO)2 → Ir(hfac)(CO)⁻ + CO⁺ + e⁻", "eV": {"ωB97M-V": 14.61, "PBE0-D3(BJ)": 14.65, "r²SCAN-D4": 14.5, "B2GP-PLYP-D3(BJ)": 14.58}, "agreement": "They agree on its sign, and span 0.15 eV (1% of ωB97M-V's).", "of_which_eV": {"zero-point": -0.17, "spin–orbit": -0.1}}]}], "notes": ["In ωB97M-V the lowest dissociative ionisation here is e⁻ + Ir(hfac)(CO)2 → Ir(hfac)(CO)⁺ + CO + 2 e⁻, at 11.04 eV. It's the lowest in the other methods too.", "In ωB97M-V the lowest dissociative attachment here is e⁻ + Ir(hfac)(CO)2 → Ir(hfac)(CO)⁻ + CO, at 0.40 eV. It's the lowest in the other methods too."]}, "structures": [{"species": "Ir(hfac)(CO)2", "spin": "singlet", "in_ωB97X-D3(BJ)": {"parts": [{"part": "Ir", "count": 1, "Hirshfeld_charge_e": 0.1}, {"part": "hfac", "count": 1, "distances_Å": {"Ir–O": [2.052, 2.053]}, "Hirshfeld_charge_e": -0.19}, {"part": "CO", "count": 2, "distances_Å": {"Ir–C": 1.851}, "Hirshfeld_charge_e": 0.04}], "angles_degrees": {"C–Ir–C": [90], "C–Ir–O": [91, 179], "O–Ir–O": [88]}, "zero_point_energy_eV": 2.356, "atoms_Å": "Ir 0.000 0.000 0.000; F 2.238 -4.487 1.964; C 1.767 -3.268 2.270; F 2.750 -2.580 2.865; F 0.765 -3.418 3.147; C 1.270 -2.504 1.023; O 0.784 -1.375 1.308; C 1.402 -3.095 -0.237; C 0.979 -2.449 -1.401; C 1.153 -3.157 -2.763; F 1.718 -4.367 -2.639; F -0.041 -3.314 -3.352; F 1.927 -2.416 -3.568; O 0.444 -1.312 -1.514; H 1.846 -4.084 -0.313; C -0.385 1.163 1.388; O -0.617 1.872 2.252; C -0.702 1.213 -1.209; O -1.131 1.950 -1.967"}}, {"species": "Ir(hfac)(CO)2⁺", "spin": "doublet", "⟨S²⟩_in_ωB97M-V": 0.75, "spins_relaxed": ["doublet", "quartet"], "starts_relaxed": {"by the learned potential": 26, "by DFT": 4}, "in_ωB97X-D3(BJ)": {"parts": [{"part": "Ir", "count": 1, "Hirshfeld_charge_e": 0.49, "Hirshfeld_spin": 0.98}, {"part": "hfac", "count": 1, "distances_Å": {"Ir–O": [2.008, 2.008]}, "Hirshfeld_charge_e": 0.04, "Hirshfeld_spin": 0.02}, {"part": "CO", "count": 2, "distances_Å": {"Ir–C": 1.936}, "Hirshfeld_charge_e": 0.23, "Hirshfeld_spin": 0.0}], "angles_degrees": {"C–Ir–C": [93], "C–Ir–O": [89, 178], "O–Ir–O": [90]}, "zero_point_energy_eV": 2.351, "atoms_Å": "Ir 0.000 0.000 0.000; F 3.916 -3.582 -0.442; C 3.627 -2.330 -0.091; F 4.371 -1.489 -0.814; F 3.907 -2.163 1.203; C 2.133 -2.008 -0.336; O 1.816 -0.850 0.099; C 1.311 -2.930 -0.979; C -0.035 -2.676 -1.237; C -0.903 -3.728 -1.970; F -0.196 -4.818 -2.265; F -1.928 -4.069 -1.187; F -1.372 -3.193 -3.099; O -0.703 -1.630 -0.940; H 1.735 -3.882 -1.293; C 0.731 1.548 0.904; O 1.192 2.429 1.430; C -1.770 0.776 -0.118; O -2.810 1.194 -0.204"}}, {"species": "Ir(hfac)(CO)2⁻", "spin": "doublet", "⟨S²⟩_in_ωB97M-V": 0.78, "starts_relaxed": {"by the learned potential": 22, "by DFT": 3}, "in_ωB97X-D3(BJ)": {"parts": [{"part": "Ir", "count": 1, "Hirshfeld_charge_e": 0.13, "Hirshfeld_spin": 0.01}, {"part": "hfac", "count": 1, "distances_Å": {"Ir–O": [2.028, 2.029]}, "Hirshfeld_charge_e": -0.97, "Hirshfeld_spin": 0.98}, {"part": "CO", "count": 2, "distances_Å": {"Ir–C": 1.837}, "Hirshfeld_charge_e": -0.08, "Hirshfeld_spin": 0.01}], "angles_degrees": {"C–Ir–C": [91], "C–Ir–O": [89, 180], "O–Ir–O": [90]}, "zero_point_energy_eV": 2.267, "atoms_Å": "Ir 0.000 0.000 0.000; F 2.244 -4.485 1.965; C 1.751 -3.253 2.245; F 2.742 -2.590 2.903; F 0.769 -3.437 3.168; C 1.271 -2.516 1.026; O 0.772 -1.328 1.325; C 1.385 -3.087 -0.240; C 0.972 -2.460 -1.414; C 1.130 -3.141 -2.744; F 1.699 -4.369 -2.649; F -0.057 -3.322 -3.386; F 1.902 -2.430 -3.609; O 0.420 -1.264 -1.530; H 1.823 -4.081 -0.317; C -0.381 1.140 1.389; O -0.619 1.851 2.265; C -0.695 1.198 -1.206; O -1.128 1.945 -1.970"}}], "notes_on_the_results": {"doubts": ["ωB97M-V lies 0.40 eV outside the other functionals' range for e⁻ + Ir(hfac)(CO)2 → Ir(hfac)(CO)⁺ + CO + 2 e⁻, so the main value is unsure. In smaller compounds of transition metals where it did so, CCSD(T) usually lay towards the others.", "The triplet of Ir(CO)2⁺ lies too close to its singlet to be sure of its spin."]}, "run_times": ["ωB97X-D3(BJ) relaxations of a neutral species, with its vibrations, and its single points in four functionals and with spin–orbit coupling, and its ions at that structure, its Hartree–Fock orbitals and its dipole in small fields, in PySCF (19 atoms): 2,971 s on 32 vCPUs (AMD EPYC).", "search over the ions' shapes, conformers and spins, with the learned potential OrbMol-v2, 4 runs (5 to 19 atoms): 35 to 116 s each on 4 vCPUs (AMD EPYC).", "ωB97X-D3(BJ) relaxations of a cation, with its vibrations, and its single points in four functionals and with spin–orbit coupling, in PySCF (19 atoms): 2,684 s on 32 vCPUs (Intel Xeon).", "ωB97X-D3(BJ) relaxations of an anion, with its vibrations, and its single points in four functionals and with spin–orbit coupling, in PySCF (19 atoms): 3,771 s on 32 vCPUs (AMD EPYC).", "ωB97X-D3(BJ) relaxations of a neutral species, with its vibrations, and its single points in four functionals and with spin–orbit coupling, and its ions at that structure, its Hartree–Fock orbitals and its dipole in small fields, in PySCF, 2 runs (2 to 5 atoms): 21 to 746 s each on 4 vCPUs (AMD EPYC).", "ωB97X-D3(BJ) relaxations of a cation, with its vibrations, and its single points in four functionals and with spin–orbit coupling, in PySCF, 2 runs (2 to 5 atoms): 26 to 709 s each on 4 vCPUs (AMD EPYC).", "ωB97X-D3(BJ) relaxations of an anion, with its vibrations, and its single points in four functionals and with spin–orbit coupling, in PySCF (5 atoms): 596 s on 4 vCPUs (AMD EPYC).", "ωB97X-D3(BJ) relaxations of a neutral species, with its vibrations, and its single points in four functionals and with spin–orbit coupling, and its ions at that structure, its Hartree–Fock orbitals and its dipole in small fields, in PySCF, 2 runs (14 to 17 atoms): 1,378 to 2,391 s each on 16 vCPUs (AMD EPYC).", "ωB97X-D3(BJ) relaxations of a cation, with its vibrations, and its single points in four functionals and with spin–orbit coupling, in PySCF, 2 runs (14 to 17 atoms): 1,197 to 2,634 s each on 16 vCPUs (AMD EPYC).", "ωB97X-D3(BJ) relaxations of an anion, with its vibrations, and its single points in four functionals and with spin–orbit coupling, in PySCF, 2 runs (14 to 17 atoms): 806 to 5,593 s each on 16 vCPUs (AMD EPYC, Intel Xeon).", "ωB97X-D3(BJ) relaxations of an anion, in PySCF (2 atoms): 14 s on 4 vCPUs (AMD EPYC)."]}